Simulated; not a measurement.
{"formula": "Sr3AlP3", "space_group": "Cmce", "property": "point defect", "of": {"defect": "Sm on Sr's site", "site": ["Sr", "8f", 0, 0.1688, 0.1529]}, "method": {"name": "HSE06 supercell at one k-point, with the atoms held where r²SCAN+rVV10 left them after a search in PBEsol, and corrected for its size, with the 4f electrons of Sm held in the core, as many as Sm³⁺ has", "program": "VASP 6.6.1, with our DFT code for the band gap and the permittivities, and pydefect 0.10.1 for the correction", "known_error": "This sort of defect wasn't checked systematically, but donors' levels deeper than 0.1 eV were 0.3 eV from measured ones on average, and anion vacancies' 0.5 eV; any level at which the 4f shell of Sm gains or loses an electron is missing, and so is any charge that needs one."}, "notes": ["Charges from +1 to −1 were calculated, in a supercell of 56 atoms whose images lie 9.9 Å apart. There, at one mean-value k-point, away from Γ, VASP relaxed twelve defect structures with PBEsol, and then, with r²SCAN+rVV10, the best at each charge that the defect held. A relaxation stops, often at its first step in the second functional, once it is predicted to gain under 4 meV more in the first or 8 meV in the second, and that gain is counted. One that runs out of steps may have up to 50 meV left. The size correction (after Kumagai and Oba) uses a static permittivity of 14.5 to 16.3 by axis. Of two sites it is on the one that is lowest at a charge of +1, by 0.05 eV in PBEsol. Its other charges were started only there, and on another site its levels may differ.", "The 4f electrons of Sm are held in the core, so any band edge, level or trapping that they would bring is left out.", "Only the nearest neighbours are listed, so longer bonds may be left out.", "A shallow level's depth isn't the hybrid's own, since the model takes its mass and permittivity from the study in r²SCAN.", "The remaining notes are on the crystal's structure and ground state.", "The gap in r²SCAN+rVV10 is typically 20 to 30% too narrow, by our tests."], "caution": "The crystal's structure or ground state is in some doubt; see the notes after the results.", "structure": {"cell": {"a": 18.642, "b": 6.435, "c": 12.372}, "sites": [["Sr", "8f", 0, 0.1688, 0.1529], ["Sr", "16g", 0.1772, 0.1848, 0.8684], ["Al", "8d", 0.4159, 0, 0], ["P", "8f", 0, 0.2075, 0.4003], ["P", "16g", 0.1576, 0.2004, 0.6189]], "relaxed_in": "r²SCAN+rVV10", "starting_structure": "a calculated one from the Alexandria database"}, "values": {"host_band_gap_eV": 1.79, "stable_charges": [1, 0], "transition_levels": [{"charges": "+1/0", "above_valence_band_eV": 1.76, "below_conduction_band_eV": 0.03, "kind": "shallow donor"}]}, "ground_state": {"method": "r²SCAN+rVV10", "program": "our DFT code", "energy_above_hull_meV_per_atom": 0, "magnetic_order": "none"}, "notes_on_the_results": {"notes": ["VASP then ran HSE06 on three of the defect's structures and on the perfect cell, with the atoms held. Those are the states that were stable in r²SCAN or might become so, and the hybrid hasn't tested any other charge. The valence-band top is the perfect cell's highest level, moved by r²SCAN's step from its k-point to the true top, and the gap of 1.8 eV is HSE06's by our DFT code.", "As the Fermi level rises through the gap, the defect's charge goes from +1 to 0. (+1/0) is shallow: no deeper state of its electron was found, and a hydrogen-like model with a calculated band mass of 0.6 free-electron masses binds it by roughly 0.034 eV. No negative state was found to be stable in the gap (though the crossing (+1/−1) lies only 0.17 eV inside the conduction band).", "Counting from the valence-band top, the study from r²SCAN+rVV10's energies, in the same gap, has (+1/0) shallow, about 0.034 eV from the conduction-band bottom by a hydrogen-like model.", "At a charge of +1, it has 6 P at 2.88 to 3.45 Å and 2 Al at 3.21 Å, where Sr had 6 P at 3.04 to 3.53 Å and 2 Al at 3.25 Å.", "The remaining notes are on the crystal's structure and ground state.", "Learned potentials relaxed some other structures of this formula and put them higher, and DFT didn't calculate them, so one may still be lower."]}, "run_times": {"this_property": ["Our DFT code, r²SCAN single point (28 atoms, 12 k-points): 15 s on 4 vCPUs (AMD EPYC).", "Our DFT code, r²SCAN single point (28 atoms, 48 k-points): 19 s on 16 vCPUs (AMD EPYC).", "Our DFT code, r²SCAN single point with band energies (28 atoms, 12 k-points, bands at 31 k-points): 17 s on 16 vCPUs (AMD EPYC).", "Our DFT code, r²SCAN single point with band energies (28 atoms, 12 k-points, bands at 4 k-points): 19 s on 4 vCPUs (AMD EPYC).", "Our DFT code, HSE06 single point (28 atoms, 12 k-points): 90 s on 32 vCPUs (AMD EPYC).", "Our DFT code, r²SCAN single point with band energies (28 atoms, 45 k-points, bands at 4 k-points): 10 s on 16 vCPUs (AMD EPYC).", "Our DFT code, r²SCAN DFPT Γ-point phonons, permittivity and Born charges with their ground state (28 atoms, 45 k-points, further k-points of its own for the field's response): 3.6 min on 16 vCPUs (AMD EPYC).", "pydefect, finite-size charge corrections, 15 runs: 2 to 4 s each on 4 vCPUs, summing to 43 s.", "Its runs, timed or not, include those on the perfect crystal, and the semilocal search for the defect's structures."]}}